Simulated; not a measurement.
{"formula": "Ta5B2P", "space_group": "I4/mcm", "property": "orbital make-up of the electronic states", "method": {"name": "r²SCAN, with Löwdin's projections of the states", "program": "our DFT code", "known_error": "In our tests on 61 crystals, our DFT code and VASP agreed within 0.05 eV on a centre and 1 point on a share nine times in ten, but another choice of orbitals often changes a share by 10 to 60% of itself, and typically moves a centre by 0.1 eV, or by 0.3 for an early metal's d and 0.7 for a metal's p."}, "notes": ["Our DFT code projects the states on free atoms' orbitals, made orthogonal by Löwdin's method, and our own script averages over energy, so counts and shares are approximate.", "A shell's centre is the mean energy of the middle 80% of its filled states, over all its element's atoms, and its marks are the means around their 10% and 90% points. Its count includes its share of the bonds, so a formally empty shell has one too.", "Energies are from the Fermi level, and states are counted down to −17 eV. A shell may have gaps between its marks, so its centre is a mean and needn't be a level. Weight in a distant band can pull a mark far out, and the centre too.", "Densities of states are of both spins, and are converged to about 5%, except beside narrow peaks and in dips. Those at the Fermi level are averaged over about 0.1 eV, so beside a steep edge they take in its tail.", "The rest of the states lies in shells that aren't named, such as most elements' outer s, or in no orbital, as between the atoms. Most metals' empty p shells aren't projected on, so their neighbours' counts and shares take in part of that weight.", "These states are calculated without spin–orbit coupling, which would split Ta 5d."], "structure": {"cell": {"a": 6.167, "c": 11.47}, "sites": [["Ta", "4c", 0, 0, 0], ["Ta", "16l", 0.1669, 0.6669, 0.1411], ["B", "8h", 0.3827, 0.8827, 0], ["P", "4a", 0, 0, 0.25]], "relaxed_in": "r²SCAN", "starting_structure": "a calculated one from the Alexandria database"}, "values": {"filled_shells": {"Ta 5d": {"electrons_per_atom": 4.0, "centre_eV": -3.03, "lower_mark_eV": -7.1, "upper_mark_eV": -1.1}, "B 2p": {"electrons_per_atom": 2.6, "centre_eV": -4.04, "lower_mark_eV": -7.4, "upper_mark_eV": -1.8}, "P 3p": {"electrons_per_atom": 3.5, "centre_eV": -5.61, "lower_mark_eV": -7.3, "upper_mark_eV": -3.3}}, "states_at_the_fermi_level_per_eV_per_atom": 0.17, "mean_states_per_eV_per_atom_in_ranges_from_the_fermi_level": {"−1.5 to 0 eV": 0.37, "−0.3 to 0 eV": 0.12, "0 to 0.3 eV": 0.26, "0 to 1.5 eV": 0.37}, "shares_at_the_fermi_level_percent": {"Ta 5d": 86, "B 2p": 6, "P 3p": 2, "the rest": 6}, "states_at_the_fermi_level_per_eV_per_atom_of_its_element": {"Ta 5d": 0.24, "B 2p": 0.043, "P 3p": 0.022}}, "ground_state": {"method": "r²SCAN", "program": "our DFT code", "energy_above_hull_meV_per_atom": 0, "magnetic_order": "none"}, "notes_on_the_results": {"notes": ["Within 1.5 eV of the Fermi level the density of states, per eV and atom and averaged over about 0.1 eV, is highest (0.75) at −1.35 eV. It stays above half of that from −2.78 to −0.83 eV, which reaches beyond those 1.5 eV. Within 1.5 eV of the Fermi level it is lowest (0.11) at −0.30 eV."]}, "run_times": {"this_property": ["Our DFT code, r²SCAN single point with density of states (16 atoms, 7×7×7 k-mesh, 12×12×12 k-mesh for the density of states): 22 s on 16 vCPUs (AMD EPYC)."]}}